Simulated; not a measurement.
{"formula": "NiIrB", "space_group": "F-43m", "property": "optical response and colour of a metal", "method": {"name": "r²SCAN", "program": "dft", "known_error": "In our tests on 21 metals, its reflectance near 633 nm missed the measured one by 4 percentage points in the median, but by 19 to 28 in copper, TiN and AuAl₂, and in an earlier test by 38 in VN."}, "notes": ["The spectrum is that of independent particles, without local fields or spin–orbit coupling. The free electrons' damping isn't calculated, but taken as 0.1 eV. The transitions between bands are smeared by 0.1 eV, and their lifetimes, which would smooth peaks and dips, are left out.", "A reflectance is a flat surface's at normal incidence, and the colour is that of its mirror reflection in daylight. They and ε are means over polarisations. The film is free-standing and has that mean ε, and the sunlight is AM1.5G. The sphere is far smaller than the wavelength, and a value for a range is a mean over photon energy.", "The lowest plasmon is taken as the first energy at which ε₁ rises through zero with an ε₂ under 2, or under 5 if that zero is sharp. The strongest peak of energy loss can lie far higher. Over 8 eV ε₁ often grazes zero, so the plasmon can be many eV wide, and another zero could have counted. Its energy hasn't been tested against measurement."], "values": {"unscreened_plasma_energy_of_free_electrons_eV": 7.79, "lowest_plasmon_eV": 19.05, "interband_onset_eV": null, "reflectance_percent": {"450 nm": 52, "550 nm": 67, "633 nm": 68, "650 nm": 67}, "permittivity_at_633_nm": {"ε1": -13, "ε2": 23}, "interband_ε2": {"0.5 eV": 31, "0.75 eV": 32, "1 eV": 24, "1.25 eV": 25, "1.5 eV": 24, "2 eV": 21, "3 eV": 9.4, "5 eV": 10}, "plasmonic_quality_−ε1/ε2_at_633_nm": 0.55, "colour_CIELAB": {"L*": 85, "a*": -1, "b*": 12, "C*": 12}, "sunlight_absorbed_by_an_opaque_piece_percent": 31, "daylight_through_a_10_nm_film_percent": 25, "absorption_of_a_small_sphere_in_water_um2_per_um3": {"400 to 700 nm": 19, "700 to 1350 nm": 4.0}, "mean_interband_ε2_from_800_to_2500_nm": 27}, "structure": {"cell": {"a": 5.065}, "sites": [["Ni", "4a", 0, 0, 0], ["Ir", "4b", 0.5, 0.5, 0.5], ["B", "4c", 0.25, 0.25, 0.25]], "relaxed_in": "r²SCAN", "starting_structure": "a calculated one from the Alexandria database"}, "ground_state": {"method": "r²SCAN", "program": "dft", "energy_above_hull_meV_per_atom": 2, "magnetic_order": "none"}, "notes_on_the_results": {"notes": ["The mean ε₁ first rises through zero at 3.19 eV, but with an ε₂ of 10 that is too damped to count as a plasmon. The lowest zero that is sharp, or has little loss, is the plasmon at 19.05 eV.", "Up to 8 eV, the mean ε₂ of the transitions between bands has local peaks of 35 at 0.6 eV and 12 at 4.4 eV. It is already over 1 at 0.3 eV, the lowest energy that is looked at, so no onset is given. A clear window, in which it stays under 1 just above the plasmon, is looked for only where the plasmon lies under 5 eV.", "Between 0.5 and 5 eV, a small sphere of it in water absorbs with its most prominent peak at 3.60 eV, where its cross-section for each volume is 35 μm² per μm³ and ε is 0.23 + 9.4i. By 5 eV that cross-section has risen further, to 49. The sphere's plasmon needs ε₁ near −3.5 and a small ε₂."]}, "run_times": {"this_property": ["r²SCAN single point with independent-particle optics (3 atoms, 12×12×12 k-mesh, 42 bands, k·p interpolation between the k-points): 25 s on 4 vCPUs (AMD EPYC)."]}}